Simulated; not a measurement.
{"formula": "Tm6FeSb2", "space_group": "P-62m", "property": "optical response and colour of a metal", "method": {"name": "r²SCAN+rVV10", "program": "our DFT code", "known_error": "In our tests on 21 metals, its reflectance near 633 nm missed the measured one by 4 percentage points in the median, but by 19 to 28 in copper, TiN and AuAl₂, and in an earlier test by 38 in VN."}, "notes": ["The spectrum is that of independent particles, without local fields or spin–orbit coupling. The free electrons' damping isn't calculated, but taken as 0.1 eV. The transitions between bands are smeared by 0.1 eV, and their lifetimes, which would smooth peaks and dips, are left out.", "A reflectance is a flat surface's at normal incidence, and the colour is that of its mirror reflection in daylight. They and ε are means over polarisations. The film is free-standing and has that mean ε, and the sunlight is AM1.5G. The sphere is far smaller than the wavelength, and a value for a range is a mean over photon energy. The dip is the lowest clear local minimum from 390 to 750 nm, and its place is only rough.", "These are the figures of the magnetic order that is given, and can change much with that order. The plasma energy and colour can be far off if the moments are false. The 4f electrons of Tm are held in the core, so every transition from or to them is missing.", "The lowest plasmon is taken as the first energy at which ε₁ rises through zero with an ε₂ under 2, or under 5 if that zero is sharp. The strongest peak of energy loss can lie far higher. Over 8 eV ε₁ often grazes zero, so the plasmon can be many eV wide, and another zero could have counted. Its energy hasn't been tested against measurement.", "The remaining notes are on the crystal's structure and ground state.", "Tm is calculated as trivalent, with its 4f electrons held in the core, so their moment and levels are left out. Its PAW file is pslibrary's, regenerated with an added f projector that was set by agreement with VASP.", "The ground state's values with spin–orbit coupling are our DFT code's without it, plus the changes that VASP finds in r²SCAN, since our DFT code can't add it with our PAW files that hold 4f electrons in the core.", "r²SCAN+rVV10 can give a metal moments that are too large, or that the real one lacks, and can choose the wrong order."], "values": {"unscreened_plasma_energy_of_free_electrons_eV": 2.01, "least_unscreened_plasma_energy_over_polarisations_eV": 1.88, "polarisation_of_plasmon_and_onset": "along c", "lowest_plasmon_eV": 14.74, "interband_onset_eV": null, "reflectance_percent": {"450 nm": 39, "550 nm": 42, "633 nm": 42, "650 nm": 43}, "permittivity_at_633_nm": {"ε1": 2.1, "ε2": 12}, "dip_in_reflectance": {"wavelength_nm": 440, "reflectance_percent": 38}, "interband_ε2": {"0.5 eV": 38, "0.75 eV": 36, "1 eV": 31, "1.25 eV": 25, "1.5 eV": 20, "2 eV": 12, "3 eV": 13, "5 eV": 8.4}, "colour_CIELAB": {"L*": 71, "a*": 0, "b*": 3, "C*": 3}, "sunlight_absorbed_by_an_opaque_piece_percent": 51, "daylight_through_a_10_nm_film_percent": 36, "width_of_hyperbolic_range_eV": 0.0, "absorption_of_a_small_sphere_in_water_um2_per_um3": {"400 to 700 nm": 17, "700 to 1350 nm": 6.5}, "mean_interband_ε2_from_800_to_2500_nm": 30}, "structure": {"cell": {"a": 8.023, "c": 4.097}, "sites": [["Tm", "3f", 0.3967, 0, 0], ["Tm", "3g", 0.763, 0, 0.5], ["Fe", "1a", 0, 0, 0], ["Sb", "2d", "1/3", "2/3", 0.5]], "relaxed_in": "r²SCAN+rVV10", "starting_structure": "a measured one from the Crystallography Open Database"}, "ground_state": {"method": "r²SCAN+rVV10", "program": "our DFT code", "energy_above_hull_meV_per_atom": 0, "magnetic_order_without_4f_moments": "ferromagnetic"}, "notes_on_the_results": {"notes": ["The free electrons' plasma energy is 2.01 eV (1.9 across c and 2.2 along c). The plasmon is given for light polarised along c, where the crystal conducts best. That polarisation's ε₁ first rises through zero at 0.44 eV, but with an ε₂ of 30 that is too damped to count as a plasmon. The lowest zero that is sharp, or has little loss, is the plasmon at 14.74 eV.", "Up to 8 eV, the mean ε₂ of the transitions between bands has a local peak of 11 at 4.7 eV. For light polarised along c, the ε₂ of the transitions between bands is already over 1 at 0.3 eV, the lowest energy that is looked at, so no onset is given. A clear window, in which it stays under 1 just above the plasmon, is looked for only where the plasmon lies under 5 eV.", "At 633 nm, by axis, ε is 1.3 + 14i across c and 3.7 + 8.7i along c. Depending on the polarisation, it reflects 46% across c and 34% along c, a contrast of 12 points.", "The absorption of a small sphere of it in water has no strong, clear peak between 0.5 and 5 eV, but rises to 61 μm² per μm³ by 5 eV. The sphere's plasmon needs ε₁ near −3.5 and a small ε₂.", "From 3.84 eV to 4.15 eV, ε₁ is negative for one polarisation and positive for another, and that is the widest of several such stretches. But to count as hyperbolic it has to be larger in size than ε₂ in both, and no such range is 0.05 eV wide. Within that stretch it comes nearest at 3.96 eV, where ε is 0.59 + 8.5i across c and −0.70 + 10i along c."]}, "run_times": {"this_property": ["Our DFT code, r²SCAN+rVV10 single point with independent-particle optics (9 atoms, 576 k-points, 99 empty bands, spin-polarised): 24 min on 16 vCPUs (AMD EPYC)."]}}